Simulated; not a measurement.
{"formula": "Cs3RbMo2O8", "space_group": "P-3m1", "property": "refractive index and optical absorption", "method": {"name": "r²SCAN by independent particles, moved to HSE06's gap, without excitons, local fields, phonons or spin–orbit coupling", "program": "dft", "known_error": "In our tests on 54 crystals with direct gaps over 1.2 eV, it missed the refractive index measured below the gap by 3% on average, while Abbe numbers were about a quarter too high, and absorption near the edge was often only half the measured."}, "notes": ["The onsets share the error of HSE06's gap. In our tests on 35 oxides of early transition metals to which it gave over 4 eV, HSE06's gap was always wider than the measured one, mostly an edge of absorption, by 1.0 eV on average.", "The remaining notes are on the crystal's structure and ground state.", "In a wide-gap oxide of Ti, V, Nb, Ta, Mo or W, the gap in r²SCAN is typically 0 to 15% below the measured edge of absorption, by our tests."], "structure": {"cell": {"a": 6.561, "c": 8.489}, "sites": [["Cs", "1a", 0, 0, 0], ["Cs", "2d", "1/3", "2/3", 0.3341], ["Rb", "1b", 0, 0, 0.5], ["Mo", "2d", "1/3", "2/3", 0.7903], ["O", "2d", "1/3", "2/3", 0.997], ["O", "6i", 0.1872, 0.8128, 0.7163]], "relaxed_in": "r²SCAN", "starting_structure": "a calculated one from the Alexandria database"}, "values": {"refractive_index_at_long_wavelengths": 1.75, "electronic_permittivity": 3.05, "refractive_index_at_589_nm": 1.77, "refractive_index_at_589_nm_by_polarisation": {"across c": 1.76, "along c": 1.79}, "birefringence_at_long_wavelengths": 0.028, "birefringence_at_589_nm": 0.03, "abbe_number": 38, "onset_of_direct_absorption_at_1_per_μm_eV": 6.14, "onset_above_band_gap_eV": 0.04, "onset_of_direct_absorption_at_10_per_μm_eV": 6.19, "direct_absorption_at_589_nm_per_μm": 0, "efficiency_of_an_ideal_solar_cell_0.5_μm_thick_by_direct_absorption_percent": 0.0}, "ground_state": {"method": "r²SCAN", "program": "dft", "energy_above_hull_meV_per_atom": 1, "magnetic_order": "none"}, "notes_on_the_results": {"notes": ["Every transition is moved up by 1.09 eV, which makes the least direct gap 6.14 eV, as in HSE06. The band gap in HSE06 is 6.10 eV, and without phonons nothing is absorbed between the two.", "The transition across r²SCAN's least direct gap, at M, is weak: its Kane energy 2|p|²/m is 0.73 eV, as a mean over polarisations (0.25 across c and 1.7 along c). That is summed over the 2 transitions within about 0.03 eV of the lowest. The first transition at that point whose mean Kane energy is 1 eV or more lies 0.27 eV higher. But absorption is strong just above that gap, so the transition across the least direct gap doesn't describe the edge.", "The polarisations' onsets lie close together: their spread, from where one reaches 1 per μm to where all do, is 0.01 eV.", "Up to 13 eV, the mean ε₂, smoothed by 0.1 eV, has peaks of 6.8 at 6.5 eV, 5.8 at 9.3 eV, 4.1 at 11.0 eV and 1.4 at 12.4 eV."]}, "run_times": {"this_property": ["HSE06 single point with band energies (14 atoms, 18 k-points, bands at 2 k-points): 12 s on 16 vCPUs (Intel Xeon).", "r²SCAN single point with independent-particle optics (14 atoms, 72 k-points, 126 bands, k·p interpolation between the k-points): 54 s on 4 vCPUs (Intel Xeon).", "r²SCAN single point with independent-particle optics (14 atoms, 72 k-points, 1 k-point for the optics, 45 empty bands): 21 s on 4 vCPUs (Intel Xeon).", "Together these used 8.2 vCPU-minutes."]}}